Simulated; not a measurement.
{"formula": "K2YNb6Cl18", "space_group": "R-3", "property": "relaxed structure and formation energy", "method": {"name": "r²SCAN", "program": "dft", "known_error": "On oxides and halides in our tests, it missed measured formation enthalpies by 0.07 eV per atom and volumes by 1% on average. Its competing phases and elements may have used any of our builds. Put on one zero, their energies agreed within 0.13 meV per atom in nine of ten, but about one magnetic run in fifty ended in another state."}, "notes": ["A learned potential took the relaxation's first steps, and DFT finished it. No distortion of lower symmetry was looked for, except any that an order of spins or orbitals brings, so the crystal may be unstable against one.", "The hull is built from a list of measured and predicted phases of these elements, in the same method. Most of those were relaxed by a learned potential and then loosely by DFT, which in a few left the potential's cell as it was.", "In our tests the cohesive energies of 22 transition metals missed by 0.4 eV per atom on average, and a compound carries its elements' errors in proportion.", "A label such as Cl1 counts that element's sites, in the structure's order.", "The formation energy is relative to bcc K, hcp Y (ferromagnetic in r²SCAN, unlike the real metal; the moments lower that metal by about 40 meV per Y atom), bcc Nb and Cl₂ molecules.", "Our list of phases has no other structure of this formula, so none was compared.", "r²SCAN can choose the wrong magnetic order, or give one to a crystal that really has none."], "caution": "Some of these results are doubtful; see the notes after them.", "structure": {"cell": {"a": 9.366, "c": 25.575}, "sites": [["K", "6c", 0, 0, 0.2794], ["Y", "3a", 0, 0, 0], ["Nb", "18f", 0.0413, 0.1992, 0.5444], ["Cl", "18f", 0.0324, 0.2475, 0.9405], ["Cl", "18f", 0.0477, 0.2302, 0.3898], ["Cl", "18f", 0.0525, 0.2444, 0.1676]], "relaxed_in": "r²SCAN", "before_relaxation": {"source": "a guess, made by putting other elements into another crystal's structure, and relaxing or resizing it with learned potentials", "space_group": "R-3", "cell": {"a": 9.329, "c": 25.687}, "sites": [["K", "6c", 0, 0, 0.2755], ["Y", "3a", 0, 0, 0], ["Nb", "18f", 0.0398, 0.1953, 0.5456], ["Cl", "18f", 0.0336, 0.2487, 0.9405], ["Cl", "18f", 0.0471, 0.2329, 0.3896], ["Cl", "18f", 0.0546, 0.2464, 0.1674]]}}, "values": {"formation_energy_eV_per_atom": -1.807, "energy_above_hull_meV_per_atom": 10, "cohesive_energy_eV_per_atom": 4.32, "band_gap_eV": 0.36, "gap_is_direct": true, "least_direct_gap_eV": 0.36, "density_g_per_cm3": 3.49, "volume_Å3_per_atom": 23.99, "magnetic_order": "ferromagnetic", "kind_of_order_is_decided_in_this_method": false, "net_moment_μB_per_formula_unit": 1.0, "dimensions_of_bonding": 3, "is_polar": false, "nearest_neighbours_Å": {"Nb–Cl": 2.46, "Y–Cl": 2.66, "K–Cl": 3.44}, "neighbours": {"K": "12 Cl at 3.44 to 3.60 Å [KCl₁₂ anticuboctahedron]", "Y": "6 Cl at 2.66 Å [YCl₆ octahedron]", "Nb": "5 Cl (2 at 2.46, 2 at 2.50 and 1 at 2.71 Å) and 4 Nb (2 at 2.84 and 2 at 2.95 Å)", "Cl1": "1 Y at 2.66 Å, 1 Nb at 2.71 Å and 1 K at 3.51 Å", "Cl2": "2 Nb at 2.50 Å (72° apart) and 2 K at 3.44 and 3.60 Å", "Cl3": "2 Nb at 2.46 Å (70° apart) and 1 K at 3.54 Å"}, "lowest_mixture_of_other_formulas": [{"formula": "KYNb6Cl18", "space_group": "R3", "share_of_atoms": 0.715, "formation_energy_eV_per_atom": -1.796, "structure_is_from": "the Materials Project"}, {"formula": "K2Nb3Cl9", "space_group": "C2/m", "share_of_atoms": 0.193, "formation_energy_eV_per_atom": -1.779, "structure_is_from": "the Materials Project"}, {"formula": "K2YCl5", "space_group": "Pnma", "share_of_atoms": 0.076, "formation_energy_eV_per_atom": -2.502, "structure_is_from": "the Materials Project"}, {"formula": "Nb", "share_of_atoms": 0.016}], "energy_above_that_mixture_meV_per_atom": 10}, "notes_on_the_results": {"notes": ["No state with opposed spins was obtained to compare with parallel ones, so the kind of order isn't decided.", "Through its 6 Cl, Y shares corners with 6 Nb. Through its 5 Cl, Nb shares corners with 1 Y and 4 Nb (Nb–Cl–Nb 70 to 72°). That count leaves out K.", "The band gap is direct, at Γ. Both edges of the gap belong to the majority spin. The valence bands are as high at the zone-boundary point k = (0, 0.5, 1), to within 0.01 eV. The conduction bands are as low at the zone-boundary point k = (0, 0, 1.5), to within 0.01 eV. Here k is in the reciprocal axes of the conventional cell.", "In r²SCAN, a gap as narrow as this crystal's is often half the real one, or less."]}, "run_times": {"relaxation_and_ground_state": ["The learned potential PET-MAD, first guess at the structure, which DFT may not use (27 atoms): 14 s on 4 vCPUs (AMD EPYC).", "r²SCAN single point, 2 runs (27 atoms): 24 s (3×3×3 k-mesh, light settings) and 45 s (16 k-points, spin-polarised) on 4 vCPUs (Intel Xeon).", "r²SCAN single point, 4 runs (27 atoms): from 8 s (162 k-points) to 33 s (4×4×4 k-mesh, spin-polarised) on 16 vCPUs, summing to 74 s.", "r²SCAN relaxation (27 atoms, 50 k-points, spin-polarised, 7 steps): 49 s on 16 vCPUs (Intel Xeon).", "r²SCAN single point with band energies, 2 runs (27 atoms, 4×4×4 k-mesh, spin-polarised): 42 s (bands at 30 k-points) and 62 s (bands at 41 k-points) on 16 vCPUs (Intel Xeon).", "Together these used 66 vCPU-minutes."]}}